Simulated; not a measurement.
{"formula": "LaYbO3", "space_group": "Pnma", "property": "magnetic ground state among collinear orders", "method": {"name": "r²SCAN", "program": "dft", "known_error": "On compounds of Ce, Yb and the actinides in our tests, it told rightly whether a magnet has a net moment or is an antiferromagnet in 29 of 41, and gave moments to 30 of 43 that have no magnetic order."}, "notes": ["The moments are spins alone, and a site's is that within a sphere whose radius is about 0.4 of its atom's shortest bond.", "The values with spin–orbit coupling rest on a further run, with no atom moved and the spins started along c. All the others leave it out.", "r²SCAN binds trivalent Yb too weakly, by about 0.6 eV for each Yb atom beyond its usual error, and divalent YbCl₂ by 0.4, in our tests against measurement. It also puts Yb's filled 4f levels too high, which narrows the gap of a compound of divalent Yb or closes it.", "Beside the open 4f shell of trivalent Ce, Eu or Yb, the gap in r²SCAN usually opens at the 4f levels, and was 4 to 8 times too narrow in our tests on five oxides.", "With spin–orbit coupling a gap in r²SCAN is usually too narrow, so it needn't be nearer the real one than the gap without."], "caution": "Some of these results are doubtful; see the notes after them.", "structure": {"cell": {"a": 6.015, "b": 8.406, "c": 5.835}, "sites": [["La", "4c", 0.0491, 0.25, 0.4845], ["Yb", "4a", 0, 0, 0], ["O", "4c", 0.4452, 0.25, 0.6225], ["O", "8d", 0.1975, 0.5658, 0.6966]], "relaxed_in": "r²SCAN", "starting_structure": "a calculated one from the Materials Project"}, "values": {"magnetic_order": "ferromagnetic", "kind_of_order_is_decided_in_this_method": false, "net_moment_μB_per_formula_unit": 1.0, "magnetisation_T": 0.16, "site_moments_μB": {"Yb": 0.93}, "with_spin_orbit": {"sizes_of_spin_moments_μB": {"Yb": 0.86}, "net_spin_moment_μB_per_formula_unit": 0.92}, "without_it_on_the_same_k_points": {"sizes_of_spin_moments_μB": {"Yb": 0.93}, "net_spin_moment_μB_per_formula_unit": 1.0}, "list_of_orders": [{"order": "parallel spins", "energy_meV_per_magnetic_atom": 0}, {"order": "spins opposed in 1/6 of the Yb–Yb pairs at 4.19 Å, none at 5.83 Å and half at 5.93 Å", "energy_meV_per_magnetic_atom": 0.4}, {"order": "spins opposed in 1/3 of the Yb–Yb pairs at 4.19 Å, none at 5.83 Å and half at 5.93 Å", "energy_meV_per_magnetic_atom": 0.5}, {"order": "spins opposed in 1/3 of the Yb–Yb pairs at 4.19 Å, all at 5.83 Å and half at 5.93 Å", "energy_meV_per_magnetic_atom": 0.6}, {"order": "spins opposed in all of the Yb–Yb pairs at 4.19 Å, none at 5.83 Å and none at 5.93 Å", "energy_meV_per_magnetic_atom": 1.8}]}, "measured": ["The measured magnetic order is antiferromagnetic, in a slightly canted G-type pattern, at 1.5 K, by neutron diffraction, on a powder (Martinelli et al., Journal of Physics: Condensed Matter, 2013).", "A real order can be non-collinear, or repeat over a longer distance than any of the few arrangements that are calculated.", "Measured: ordered moment 0.87 μB (for Yb, 1.5 K, neutron powder diffraction)."], "ground_state": {"method": "r²SCAN", "program": "dft", "energy_above_hull_meV_per_atom": 0}, "notes_on_the_results": {"notes": ["By their coarse meshes of k-points, the list's energies can be several meV off.", "The crystal's relaxation began in space group Pna2_1 with 20 atoms in the primitive cell, and ended within 0.03 Å of the higher symmetry of space group Pnma.", "The magnetic order is undecided, since the lowest states are too close to rank with confidence. One of them has opposed spins and no net moment, and the values are for another. The pairs that O bridges at over 140° are Yb–O–Yb at 4.19 Å (143°).", "This is the lowest state found from 18 collinear starts. The list's distances and energies, per Yb, are from rougher runs with fewer k-points, on the structure relaxed from parallel spins. With the two compared states relaxed and with the full k-points, the best other state of short period (spins opposed in 1/3 of the pairs at 4.19 Å, none at 5.83 Å and all at 5.93 Å) lies 0.7 meV per Yb higher. An order that turns over less often, as with two layers up and two down, lies closer to parallel spins, at +0.4 meV per Yb with the full k-points, but isn't counted as the best other state. At least one more order whose period is longer than the shortest in its direction lies closer too, and isn't counted either. The gap depends on the order: in r²SCAN and on the same k-points, another state, with opposed spins and no net moment, has a gap that is 0.10 eV wider. In the rougher runs, an opposed order at +1.8 meV per Yb has a gap in r²SCAN that is 0.20 eV wider than parallel spins'. The list leaves out further states, from +0.9 up."]}}